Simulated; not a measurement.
{"formula": "Fe3Rh", "space_group": "Immm", "property": "magnetic ground state among collinear orders", "method": {"name": "r²SCAN", "program": "dft", "known_error": "On metals of V to Ni other than oxides and halides in our tests, it told rightly whether a magnet has a net moment or is an antiferromagnet in 82 of 96, made strong magnets' net moments 14% too large on average, and gave moments to 13 of 22 that have no magnetic order. Its competing phases and elements may have used any of our builds. Put on one zero, their energies agreed within 0.13 meV per atom in nine of ten, but about one magnetic run in fifty ended in another state."}, "notes": ["The moments are spins alone, and a site's is that within a sphere whose radius is about 0.4 of its atom's shortest bond.", "A label such as Fe1 counts that element's sites, in the structure's order.", "Moments that are too large can reverse the polarisation's sign, as they do in iron.", "r²SCAN puts the magnetic metals Cr, Fe and Co too low in energy beside many of their compounds, so one that has been made can seem unstable, most of all where that element is among its competing phases.", "In our tests r²SCAN made most magnetic metals' net moments too large, a few by over half. A weak moment can be several times too large, and even a large one may not be real."], "caution": "Some of these results are doubtful; see the notes after them.", "structure": {"cell": {"a": 2.923, "b": 4.146, "c": 8.329}, "sites": [["Fe", "2a", 0, 0, 0], ["Fe", "4j", 0.5, 0, 0.2477], ["Rh", "2c", 0.5, 0.5, 0]], "relaxed_in": "r²SCAN", "starting_structure": "a calculated one from the Alexandria database"}, "values": {"magnetic_order": "ferromagnetic", "kind_of_order_is_decided_in_this_method": true, "net_moment_μB_per_formula_unit": 9.65, "magnetisation_T": 2.23, "site_moments_μB": {"Fe1": 3.09, "Fe2": 3.0, "Rh": 1.0}, "spin_polarisation_at_fermi_level_percent": -36, "list_of_orders": [{"order": "parallel spins", "energy_meV_per_magnetic_atom": 0}, {"order": "spins opposed in half of the Fe1–Fe2 pairs at 2.53 Å, none of the Fe2–Fe2 pairs at 2.54 Å and half of the Fe1–Fe2 pairs at 2.95 Å", "energy_meV_per_magnetic_atom": 228}, {"order": "spins opposed in none of the Fe1–Fe2 pairs at 2.53 Å, half of the Fe2–Fe2 pairs at 2.54 Å and half of the Fe1–Fe2 pairs at 2.95 Å", "energy_meV_per_magnetic_atom": 228}, {"order": "spins opposed in all of the Fe1–Fe2 pairs at 2.53 Å, none of the Fe2–Fe2 pairs at 2.54 Å and all of the Fe1–Fe2 pairs at 2.95 Å", "energy_meV_per_magnetic_atom": 374}]}, "measured": ["Measured on Fe0.75Rh0.25 (alloy): saturation moment per atom 2.39 μB (0 K)."], "ground_state": {"method": "r²SCAN", "program": "dft", "energy_above_hull_meV_per_atom": 17}, "notes_on_the_results": {"notes": ["By their coarse meshes of k-points, the list's energies can be several meV off.", "The polarisation is averaged over about 0.1 eV, and is negative since it favours the minority spin.", "The crystal lies 17 meV per atom above another structure of this formula, one from Alexandria in space group P4/mmm.", "This is the lowest state found from 13 collinear starts. The list's distances and energies, per Fe, are from rougher runs with fewer k-points, on the structure relaxed from parallel spins. With the two compared states relaxed and with the full k-points, the best other state (spins opposed in none of the Fe1–Fe2 pairs at 2.53 Å, half of Fe2–Fe2 at 2.54 Å and half of Fe1–Fe2 at 2.95 Å) lies 210 meV per Fe higher. The list leaves out further states, from +320 up.", "The ground state leaves out spin–orbit coupling, which is strong on Rh, and can change or remove the moments, and with them the order and any gap."]}}